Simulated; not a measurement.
{"formula": "KHgAsSe3", "space_group": "P2_1/m", "property": "orbital make-up of the electronic states", "method": {"name": "r²SCAN+rVV10, with Löwdin's projections of the states", "program": "our DFT code", "known_error": "In our tests on 61 crystals, our DFT code and VASP agreed within 0.05 eV on a centre and 1 point on a share nine times in ten, but another choice of orbitals often changes a share by 10 to 60% of itself, and typically moves a centre by 0.1 eV, or by 0.3 for an early metal's d and 0.7 for a metal's p."}, "notes": ["Our DFT code projects the states on free atoms' orbitals, made orthogonal by Löwdin's method, and our own script averages over energy, so counts and shares are approximate.", "A shell's centre is the mean energy of the middle 80% of its filled states, over all its element's atoms, and its marks are the means around their 10% and 90% points. Its count includes its share of the bonds, so a formally empty shell has one too.", "Energies are from the valence-band top, and states are counted down to −17 eV. A shell may have gaps between its marks, so its centre is a mean and needn't be a level. Weight in a distant band can pull a mark far out, and the centre too.", "The shares of the highest filled and the lowest empty state are means over any states that are degenerate with them. Those within 0.3 eV can differ, since a flatter band nearby can outweigh that state.", "The rest of the states lies in shells that aren't named, such as most elements' outer s, or in no orbital, as between the atoms. Most metals' empty p shells aren't projected on, so their neighbours' counts and shares take in part of that weight.", "These states are calculated without spin–orbit coupling, which would split Hg 5d and Se 4p.", "The remaining notes are on the crystal's structure and ground state.", "Without spin–orbit coupling, a narrow gap in r²SCAN+rVV10 of a compound of Sb, Te, Hg or Tl can be too wide as well as too narrow."], "caution": "The crystal's structure or ground state is in some doubt; see the notes after the results.", "structure": {"cell": {"a": 7.766, "b": 4.075, "c": 10.715, "beta": 107.58}, "sites": [["K", "2e", 0.2733, 0.25, 0.3021], ["Hg", "2e", 0.1032, 0.25, 0.631], ["As", "2e", 0.6841, 0.25, 0.1095], ["Se", "2e", 0.0818, 0.25, 0.8718], ["Se", "2e", 0.5642, 0.25, 0.8773], ["Se", "2e", 0.7396, 0.25, 0.4527]], "relaxed_in": "r²SCAN+rVV10", "starting_structure": "a calculated one from the Alexandria database"}, "values": {"filled_shells": {"K 3p": {"electrons_per_atom": 6.0, "centre_eV": -13.7, "lower_mark_eV": -13.8, "upper_mark_eV": -13.5}, "Hg 5d": {"electrons_per_atom": 10.0, "centre_eV": -6.55, "lower_mark_eV": -6.9, "upper_mark_eV": -5.5}, "As 4s": {"electrons_per_atom": 1.9, "centre_eV": -10.02, "lower_mark_eV": -14.3, "upper_mark_eV": -1.9}, "As 4p": {"electrons_per_atom": 2.7, "centre_eV": null, "lower_mark_eV": null, "upper_mark_eV": -2.0}, "Se 4p": {"electrons_per_atom": 4.7, "centre_eV": -2.11, "lower_mark_eV": -5.4, "upper_mark_eV": -0.5}}, "shares_within_0.3_eV_of_the_valence_band_top_percent": {"Se 4p": 85, "As 4s": 6, "Hg 5d": 4, "As 4p": 3, "the rest": 3}, "shares_within_0.3_eV_of_the_conduction_band_bottom_percent": {"As 4p": 55, "Se 4p": 27, "the rest": 17}, "shares_of_the_highest_filled_state_percent": {"Se 4p": 89, "Hg 5d": 8, "As 4p": 1, "the rest": 2}, "shares_of_the_lowest_empty_state_percent": {"As 4p": 59, "Se 4p": 22, "the rest": 19}}, "ground_state": {"method": "r²SCAN+rVV10", "program": "our DFT code", "energy_above_hull_meV_per_atom": 50, "magnetic_order": "none"}, "notes_on_the_results": {"notes": ["Part of As 4p lies far down, among the s bands, which pull its lower mark down to −10.6 eV, and can pull its centre too, which comes out at −4.15 eV, so neither is given as a value.", "The highest energy at which K 3p holds most of the states is −13.52 eV, with no empty range between that and the next filled states.", "The remaining notes are on the crystal's structure and ground state.", "The crystal's relaxation moved far from the starting structure."]}, "run_times": {"this_property": ["Our DFT code, r²SCAN+rVV10 single point with density of states (12 atoms, 72 k-points, 672-point k-mesh for the density of states): 18 s on 16 vCPUs (AMD EPYC)."]}}